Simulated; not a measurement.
{"formula": "Ba4Au3Ge20", "space_group": "Pm-3n", "property": "relaxed structure and ground state", "method": {"name": "PBE0", "program": "dft", "in_general": "The crystal is relaxed with density functional theory in a plane-wave PAW code, using PBE0, a hybrid functional with a quarter of exact exchange, with spin. DFT starts from a learned potential's guess (PET-MAD or PET-OMat) where that lies near the starting structure, and from the starting structure too where the guess goes far. A few collinear magnetic orders are tried wherever a moment survives, and the relaxation keeps the starting symmetry unless such an order lowers it. All this is at 0 K, for perfectly ordered crystals, without zero-point energy, spin–orbit coupling, a Hubbard U or long-range dispersion forces. Here r²SCAN relaxes each crystal first and searches its magnetic orders. PBE0 then relaxes it again on a coarser k-mesh, and its energy is corrected to the usual mesh by the change that r²SCAN shows between the two. In HSE06, where we tested it, that leaves an error of about 2 meV per atom in an insulator, and up to 20 in a metal. Where both functionals give a crystal no moments and a gap of over 0.15 eV, and r²SCAN shows that the coarser mesh displaces its structure, that is corrected in the same way."}, "notes": ["PBE0 began from r²SCAN's result, and ran on a coarser k-mesh. Its energy is corrected to the usual mesh by the change that r²SCAN shows between the two, which in a metal leaves it uncertain by 5 to 20 meV per atom."], "values": {"volume_Å3_per_atom": 23.58, "density_g_per_cm3": 6.76, "formation_energy_eV_per_atom": -0.334, "band_gap_eV": 0.0, "magnetic_order": "none"}, "structure": {"cell": {"a": 10.839}, "sites": [["Ba", "2a", 0, 0, 0], ["Ba", "6c", 0.25, 0, 0.5], ["Au", "6d", 0.25, 0.5, 0], ["Ge", "16i", 0.1835, 0.1835, 0.1835], ["Ge", "24k", 0, 0.1168, 0.3077]], "relaxed_in": "PBE0", "starting_structure": "a calculated one from the Materials Project", "before_relaxation": {"space_group": "Pm-3n", "cell": {"a": 11.004}, "sites": [["Ba", "2a", 0, 0, 0], ["Ba", "6c", 0.25, 0, 0.5], ["Au", "6d", 0.25, 0.5, 0], ["Ge", "16i", 0.1831, 0.1831, 0.1831], ["Ge", "24k", 0, 0.1167, 0.3086]]}}, "notes_on_the_results": {"notes": ["Relaxed Ba₄Au₃Ge₂₀: space group Pm-3n, 54 atoms in the primitive cell, 23.58 Å³ per atom, 6.76 g/cm³", "Neighbours: Ba1 has 20 Ge (8 at 3.45 and 12 at 3.57 Å). Ba2 has 20 Ge (8 at 3.65, 8 at 4.03 and 4 at 4.20 Å) and 4 Au at 3.83 Å. Au has 4 Ge at 2.54 Å and 4 Ba at 3.83 Å. Ge1 has 4 Ge (1 at 2.50 and 3 at 2.51 Å), 4 Ba (1 at 3.45 and 3 at 4.03 Å) and 3 Au at 4.03 Å [9 more Ge at 3.98 to 4.06 Å]. Ge2 has 3 Ge (2 at 2.51 and 1 at 2.53 Å), 1 Au at 2.54 Å and 4 Ba (1 at 3.57, 2 at 3.65 and 1 at 4.20 Å) [11 more Ge at 4.05 to 4.17 Å].", "Formation energy: −0.334 eV per atom, from bcc Ba (space group Im-3m), fcc Au (space group Fm-3m) and Ge (space group Fd-3m).", "Magnetism: no moments.", "r²SCAN had relaxed the crystal to 23.58 Å³ per atom.", "Band gap (PBE0): none, so it is a metal."]}, "run_times": {"this_calculation": ["The learned potential PET-MAD, first guess at the structure, which DFT may not use (54 atoms): 13 s on 4 vCPUs (AMD EPYC).", "r²SCAN single point, 3 runs (54 atoms): from 34 s (3×3×3 k-mesh, spin-polarised) to 50 s (5×5×5 k-mesh) on 16 vCPUs (Intel Xeon), summing to 2.1 min.", "r²SCAN single point (54 atoms, 4 k-points): 23 s on 4 vCPUs (AMD EPYC).", "r²SCAN relaxation (54 atoms, 32 k-points, 3 steps): 24 s on 16 vCPUs (AMD EPYC).", "PBE0 relaxation (54 atoms, 4 k-points, 3 steps): 12 min on 32 vCPUs (Intel Xeon).", "Together these used 7.0 vCPU-hours."]}}